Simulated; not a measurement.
{"formula": "AgMnF5", "space_group": "C2/c", "property": "electric field gradients and quadrupole couplings", "method": {"name": "r²SCAN+U (U = 1.7 eV on Mn)", "program": "dft", "known_error": "In our tests on 74 crystals, none a known magnet or with a U, 83 quadrupole couplings lay typically 10% from the measured ones, but small ones can be far off, and in four salts with nearly degenerate d orbitals Fe's Mössbauer splittings were mostly 1.6 to 3 times too large."}, "notes": ["The gradients are for atoms at rest. Vzz is the tensor's principal value of largest size. A coupling is the size of eQVzz/h, for the isotope's tabulated quadrupole moment Q (Stone, IAEA, INDC(NDS)-0833, 2021). A site's number counts its element's sites in the structure's order.", "The gradients are those of the magnetic state, whose order, uneven filling of the orbitals or slight distortion can give a site a gradient or an asymmetry that the structure's symmetry forbids. Where it makes a site's atoms differ, the largest is given. An NQR line leaves out the hyperfine field of that order, which would split it.", "The remaining notes are on the crystal's structure and ground state.", "r²SCAN+U can choose the wrong magnetic order, or give one to a crystal that really has none."], "caution": "Some of these results are doubtful; see the notes after them.", "structure": {"cell": {"a": 7.626, "b": 7.853, "c": 7.586, "beta": 120.69}, "sites": [["Ag", "4a", 0, 0, 0], ["Mn", "4b", 0, 0.5, 0], ["F", "4e", 0, 0.459, 0.25], ["F", "8f", 0.0275, 0.2717, 0.9748], ["F", "8f", 0.222, 0.023, 0.3539]], "relaxed_in": "r²SCAN+U (U = 1.7 eV on Mn)", "starting_structure": "a calculated one, made by putting other elements into a structure from the Materials Project or the Crystallography Open Database and relaxing it with the learned potential PET-OMat"}, "values": {"sites": {"Ag": {"Vzz_1e21_V_per_m2": 6.5, "asymmetry": 0.72}, "Mn": {"Vzz_1e21_V_per_m2": -2.67, "asymmetry": 0.54, "Vzz_axis": "towards a neighbouring F", "isotope": "55Mn", "quadrupole_coupling_size_MHz": 21.3, "highest_NQR_line_MHz": 6.08}, "F1": {"Vzz_1e21_V_per_m2": 18.1, "asymmetry": 0.04}, "F2": {"Vzz_1e21_V_per_m2": 17.4, "asymmetry": 0.09}, "F3": {"Vzz_1e21_V_per_m2": 12.7, "asymmetry": 0.58}}}, "ground_state": {"method": "r²SCAN+U", "program": "dft", "energy_above_hull_meV_per_atom": 2, "magnetic_order": "ferrimagnetic"}, "notes_on_the_results": {"notes": ["By Löwdin's projections, Mn's d orbitals hold 4.79 electrons, and dxy + dx²−y² − (dxz + dyz)/2 − dz² is 0.00, with z along the axis of Vzz. These counts move charge from anions to cations, so they compare only between sites with like neighbours, and to about 0.03 electron. A positive imbalance makes Vzz more positive, but uneven p orbitals, which aren't counted, often outweigh it.", "At Ag, F1, F2 and F3, a coarser mesh of k-points may change the gradient by up to a quarter, or by 0.04 × 10²¹ V/m² where it is small.", "The remaining notes are on the crystal's structure and ground state.", "The electrons with a U may settle in several states, and this is the lowest that a search found in this cell.", "The crystal comes out as a metal with its U, which suits insulators: a U favours moments, and an order of charges or orbitals that would open a gap can be missed."]}, "run_times": {"this_property": ["r²SCAN+U single point with electric field gradients, 2 runs (14 atoms, spin-polarised): 47 s (512 k-points) and 74 s (972 k-points) on 16 vCPUs (AMD EPYC).", "r²SCAN+U single point (14 atoms, 480 k-points, spin-polarised): 57 s on 16 vCPUs (AMD EPYC).", "Together these used 47 vCPU-minutes."]}}